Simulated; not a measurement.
{"material": "Co in Ag", "family": "solutes and stacking faults in silver and gold", "design": {"metal": "Ag", "solute": "Co"}, "method": "The DFT code. r²SCAN with PAW at 420 eV and Gaussian smearing of 0.2 eV, extrapolated to none. Periodic stacks of six close-packed layers of four atoms, with and without an intrinsic fault, have their atoms relaxed in a fixed cell, on a mesh of 15×15×5 k-points, or 17×17×6 in Cu. A solute's volume comes from the stress in a cube of 108 atoms, which the learned potential PET-OMat relaxes first. It has 6×6×6 k-points, or 3×3×3 where a solute off centre leaves too little symmetry, which moved three solutes' volumes by 0.3 to 0.8 Å³. Solutes from Ti to Co, Nb to Ru and Ta to Os are given a starting spin. If PET-OMat finds that a rattle lowers any stack with the solute, all four start from its rattled minima. Those stacks, and the ones with spin in Ag or Au, have 11×11×4 k-points, or 13×13×5 in Cu.", "check_against_measurements": {"summary": "Six pure metals' faults were compared with the medians of electron microscopy's values (among them Cockayne 1971, Stobbs 1971, Jenkins 1972, Carter 1977, Mills 1989 and Balk 2001), and the ratio between two of them was about 30% off. Five solutes' slopes were 1.6 mJ/m² off for each at.%, against 2.7 for predicting no change: Sn in Ag (Ruff 1967), and in Cu, where ours were all steeper, Al (Carter 1977 and others), Mn (Phil. Mag. A 56, 161, 1987), Zn (Howie 1961) and Ge (J. Phys. Soc. Japan 18 Suppl. II, 118, 1963), the last two being single alloys of 8 to 10 at.% that we set against other studies' pure Cu. A sixth, Mg in Al (Kritzinger 1967), whose measured change is within its own error, was missed by 36. Those slopes took the pure metal as the zero. After tests in thicker stacks the third layer replaced it, and the same five are then 0.95 mJ/m² off, which is no fresh test. Differences between solutes were tested only within Cu, while nothing checks a solute in Au or the added volume.", "properties": {"slope of the stacking-fault energy": {"bar": "missed, with an error of 1.6 mJ/m² on five solutes in Cu and Ag, which is just at the bar and beats the 2.7 of predicting no change, though counting an imprecise measurement in Al would make both about 15, and the slope's zero has since been changed", "least_change_taken_as_resolved": "2.4 mJ/m² per at.%"}}}, "no_result": "By r²SCAN, Co keeps a moment of 2.0 µB in Ag. Such a solute can settle in different states of nearly the same moment, two of which lay 0.7 eV apart by that method in an unrelaxed cell of Au₂₃Co. This exercise doesn't search them, so it gives no value.", "run_times": ["r²SCAN equation of state in the DFT code (1 atoms): 14 s on 16 vCPUs (Intel Xeon).", "vibrations with the learned potential PET-OMat (108 atoms): 63 s on 16 vCPUs (Intel Xeon).", "search for sites, and vibrations, with the learned potential PET-OMat (108 atoms): 80 s on 16 vCPUs (AMD EPYC).", "r²SCAN relaxation (108 atoms): 119 s on 16 vCPUs (AMD EPYC).", "r²SCAN relaxation (108 atoms): 546 s on 60 vCPUs (AMD EPYC)."]}